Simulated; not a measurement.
{"formula": "TaRuSb", "space_group": "F-43m", "property": "point defect", "of": {"defect": "Te on Sb's site"}, "method": {"name": "HSE06 supercell at one k-point, with the atoms held where r²SCAN left them after a search in PBEsol, and corrected for its size", "program": "VASP 6.6.1, with our DFT code for the band gap and the permittivities, and pydefect 0.10.1 for the correction", "known_error": "Twenty donors' levels were 0.13 eV from measured ones on average, but the eight deeper than 0.1 eV were 0.3 off and the worst 1.2."}, "notes": ["Charges from +1 to −1 were calculated, in a supercell of 48 atoms whose images lie 10.7 Å apart. There, at one mean-value k-point, away from Γ, VASP relaxed eight defect structures with PBEsol, and then, with r²SCAN, the best at each charge that the defect held. A relaxation stops, often at its first step in the second functional, once it is predicted to gain under 4 meV more in the first or 8 meV in the second, and that gain is counted. One that runs out of steps may have up to 50 meV left. The size correction (after Kumagai and Oba) uses a static permittivity of 30.", "Only the nearest neighbours are listed, so longer bonds may be left out.", "A shallow level's depth isn't the hybrid's own, since the model takes its mass and permittivity from the study in r²SCAN."], "caution": "Some of these results are doubtful; see the notes after them.", "values": {"host_band_gap_eV": 1.29, "stable_charges": [1, 0], "further_charges_may_be_stable": true, "transition_levels": [{"charges": "+1/0", "above_valence_band_eV": 1.29, "below_conduction_band_eV": 0.0, "kind": "shallow donor"}]}, "structure": {"cell": {"a": 6.153}, "sites": [["Ta", "4a", 0, 0, 0], ["Ru", "4c", 0.25, 0.25, 0.25], ["Sb", "4b", 0.5, 0.5, 0.5]], "relaxed_in": "r²SCAN", "starting_structure": "a calculated one from the Materials Project"}, "ground_state": {"method": "r²SCAN", "program": "our DFT code", "energy_above_hull_meV_per_atom": 0, "magnetic_order": "none"}, "notes_on_the_results": {"notes": ["VASP then ran HSE06 on two of the defect's structures and on the perfect cell, with the atoms held. Those are the states that were stable in r²SCAN or might become so, and the hybrid hasn't tested any other charge. The valence-band top is the perfect cell's highest level, moved by r²SCAN's step from its k-point to the true top, and the gap of 1.3 eV is HSE06's by our DFT code. These values leave out spin–orbit coupling, which narrows the ground state's gap by 0.03 eV.", "As the Fermi level rises through the gap, the defect's charge goes from +1 to 0. (+1/0) is shallow: no deeper state of its electron was found, and a hydrogen-like model with a calculated band mass of 0.33 free-electron masses binds it by under 0.01 eV. No negative state was found to be stable in the gap.", "Counting from the valence-band top, the study from r²SCAN's energies, in the same gap, has (+1/0) shallow, under 0.01 eV from the conduction-band bottom by a hydrogen-like model.", "At a charge of +1, it has 4 Ru at 2.64 Å and 6 Ta at 3.10 Å, where Sb had 4 Ru at 2.66 Å and 6 Ta at 3.08 Å.", "In HSE06 some of the charge is in a band at a charge of 0, so that state is left out.", "This method can miss carriers that trap themselves on low-spin Co in its oxides, so it may miss one on Ru here, and a shallow level may in truth be deep. At a charge of −1 the extra electrons spread widely from each of the search's usual starting structures that settled in PBEsol, whose conduction band lies too low. So four distorted starting structures were relaxed again at a k-point where that band lies 0.77 eV higher. None gave a settled structure with those electrons localised in the gap. A DX centre isn't ruled out.", "These further numbers aren't settled. A state at a charge of 0 isn't counted, since some of the charge is in a band. If it is counted, then by HSE06's own states, at +1 and 0, (+1/0) lies 0.24 eV inside the conduction band. The energy of so spread an electron depends on the cell. At its one k-point, the perfect crystal's lowest empty level lies 0.47 eV above the conduction-band bottom, and the electron gains up to 0.14 eV by exchange with itself.", "The remaining notes are on the crystal's structure and ground state.", "Without spin–orbit coupling, a narrow gap in r²SCAN of a compound of Sb, Te, Hg or Tl can be too wide as well as too narrow."]}, "run_times": {"this_property": ["Our DFT code, r²SCAN single point (3 atoms, 6×6×6 k-mesh): 5 s on 4 vCPUs (AMD EPYC).", "Our DFT code, HSE06 single point with band energies (3 atoms, 6×6×6 k-mesh, bands at 3 k-points): 19 s on 16 vCPUs (AMD EPYC).", "Our DFT code, r²SCAN single point with band energies (3 atoms, 7×7×7 k-mesh, bands at 4 k-points): 5 s on 4 vCPUs (AMD EPYC).", "Our DFT code, r²SCAN DFPT Γ-point phonons, permittivity and Born charges with their ground state (3 atoms, 6×6×6 k-mesh, further k-points of its own for the field's response): 13 s on 4 vCPUs (AMD EPYC).", "pydefect, finite-size charge corrections, 8 runs: 2 to 3 s each on 4 vCPUs (Intel Xeon), summing to 18 s.", "Its runs, timed or not, include those on the perfect crystal, and the semilocal search for the defect's structures."]}}